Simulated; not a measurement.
{"what": "Modifying a surface, as before an etch: added H, on bare RuAl(110)", "coverage": "8 H atoms in the cell, which is 8.0 per nm², or 1 for each (1×1) cell of the unreconstructed face", "series": "The coverage changes, through 1, 4, 8, 12, 16 and 24 in the cell.", "method": "Plane-wave PAW DFT in our DFT code, with a smooth cutoff centred on 570 eV, a Γ-centred 3×3 mesh, a dipole correction, and Gaussian smearing of 0.2 eV, extrapolated to zero. Slabs and gases were relaxed in r²SCAN+rVV10. RPBE and rev-vdW-DF2 are single points on the r²SCAN+rVV10 structures and lattice, and of those only rev-vdW-DF2 has dispersion. The cell keeps the untreated lattice, so a modified layer can be strained. Energies have no zero-point, thermal or spin–orbit terms, and none is a barrier. Each slab's energy had a search for lower electronic states, spin-polarised ones included. Each gas is the lowest of a few shapes, in each functional's own lowest spin, which needn't be the measured ground state.", "starting_surface": "Al₃₂Ru₃₂, over 100.2 Å². The slab was cut from the bulk crystal, with 4 atomic layers. The lowest 2 are held at the bulk's places. In r²SCAN+rVV10 this slab is slightly lower with weak magnetic moments, which may be an artefact of the functional.", "search": "Basin hopping with short anneals, on the learned potentials PET-MAD-XS and PET-MAD-S (1.6), which have no spin, tried 13,001 structures, with the added atoms on the surface, in its bonds and beneath it. The lowest structures with other added elements were also tried here, first on a learned potential. The surface's own atoms could move, but none was added or lost. A structure didn't count if a molecule had come off (but for a hydride that hydrogen bonds hold), if two like added atoms had bonded, if one lay among the held atoms, or if it stood over 6 Å above the starting top. DFT calculated 16 of them and relaxed 6, with PET-MAD-S choosing the optimiser's steps. The lowest in this cell needn't be the real surface's form, nor one that it can reach.", "known_errors": "This kind's check against measurements passed for structures, and missed for energies and levels. In r²SCAN+rVV10, 25 bond lengths of adatoms on metals, Si and Ge were off by a mean 1.3% (0.03 Å), and the commonest site was right in all 30 layers, though for I on Ni(100) the lowest structure was a rebuilt one, and not the measured overlayer. It overbound H, O, Cl and I on metals by a mean 12% of the bond to the free atom (0.41 eV in 14 cases, against a mark of 8%), and by 28% in the four with a halogen. On those 14, rev-vdW-DF2 erred by 12% and RPBE by 5%. They take the lowest calculated coverage, which can be below the measured one. In r²SCAN+rVV10, eight changes of a work function, ionisation energy or electron affinity were off by a mean 38% (0.51 eV, against a mark of 25%), and 11 of 12 measured signs were right. The largest error was 87% (2.6 eV), for O on diamond, where the search found a rebuilt layer that the real surface needn't have. Against nine measured enthalpies of reactions among main-group gases, the bare electronic energies were off by a mean 2% (0.16 eV) in r²SCAN+rVV10, 8% in RPBE, 5% in rev-vdW-DF2 and 2% in HSE06. Against four of tungsten's fluorides, which also lack spin–orbit coupling, r²SCAN+rVV10 overbound by a mean 7% (0.9 eV). Removal energies haven't been checked against measurements, and aren't etch rates. They can jump by several eV between coverages, with how well the hole heals. Of about 1,600 whose remaining atoms another calculation also reached, a fifth were over 10% lower with the rest in its lowest known form. RPBE's removal energies can be far below the others'. In one test each on Si, TiN and HfO₂, relaxing the slabs in RPBE at its own volume raised them by 1, 5 and 19% (up to 0.65 eV), which closed under a fifth of that difference. A second search, twice as hard and from another seed, ended over 0.05 eV a cell above or below the first in 3 of 78 plain overlayers, and in 33 of 76 rebuilt layers. Those 33 differed by a median 3% of the mean reaction energy (0.04 eV), and four by over 10%. On the same structures and one k-point, VASP differed from our DFT code by a mean 0.7% in both 173 reaction energies (0.01 eV) and 100 removal energies (0.03 eV).", "doubts": ["Some of these results are doubtful; see the notes after them."], "lowest_structure_in_r²SCAN+rVV10": "The added atoms lie on the surface, and break none of its back bonds.", "reaction_energies_eV (negative is downhill)": [{"reaction": "1/2 H₂(g) → H(surface)", "mean_from_the_starting_surface": {"r²SCAN+rVV10": -0.84, "RPBE": -0.58, "rev-vdW-DF2": -0.71}, "methods_on_its_sign": "they agree", "mean_from_4_to_8_in_the_cell": {"r²SCAN+rVV10": -0.87, "RPBE": -0.61, "rev-vdW-DF2": -0.74}}, {"reaction": "H(g) → H(surface)", "mean_from_the_starting_surface": {"r²SCAN+rVV10": -3.18, "RPBE": -2.87, "rev-vdW-DF2": -3.14}, "methods_on_its_sign": "they agree"}], "taking_off_an_atom": {"about": "The energy to take one atom of the surface into the gas, alone or with ligands from within 5 Å. PET-MAD-S ranked up to 12 unlike atoms that have enough within that reach, mostly with only their own and the nearest others, and DFT relaxed what the easiest of those left behind. That had no further search, so each value is an upper bound on its reaction's energy in this cell. A lone atom was taken from a modified site. Bonds and moves are net changes, since a like atom can drop into the hole. Only these products were tried.", "from_this_surface": [{"leaves_as": "Ru(g)", "its_unpaired_electrons_in_r²SCAN+rVV10": 4, "energy_eV": {"r²SCAN+rVV10": 7.46, "RPBE": 6.72, "rev-vdW-DF2": 7.8}, "methods_on_the_sign": "they agree", "bonds_cut": {"Al–Ru": 6, "Ru–H": 2}, "atoms_tried": 1, "largest_move_of_the_rest_Å": 0.22, "doubts": ["Some of these results are doubtful; see the notes after them."], "notes_on_the_results": {"doubts": ["It's magnetic in r²SCAN+rVV10 (3.3 μB over all atoms) but hardly or not at all in RPBE, so that may be r²SCAN's known excess of magnetism."]}}, {"leaves_as": "AlH₃(g)", "its_unpaired_electrons_in_r²SCAN+rVV10": 0, "energy_eV": {"r²SCAN+rVV10": 7.7, "RPBE": 6.35, "rev-vdW-DF2": 7.03}, "methods_on_the_sign": "they agree", "bonds_cut": {"Al–Ru": 6, "Ru–H": 6, "Al–H": 1}, "net_bonds_gained_by_the_rest": {"Ru–Ru": 1}, "its_ligands": "It had 2 of its 3 ligands, and took 1 from other atoms.", "atoms_tried": 2, "largest_move_of_the_rest_Å": 0.3, "doubts": ["Some of these results are doubtful; see the notes after them."], "notes_on_the_results": {"doubts": ["It's magnetic in r²SCAN+rVV10 (8.3 μB over all atoms) but hardly or not at all in RPBE, so that may be r²SCAN's known excess of magnetism."]}}], "from_the_starting_surface": [{"leaves_as": "Ru(g)", "its_unpaired_electrons_in_r²SCAN+rVV10": 4, "energy_eV": {"r²SCAN+rVV10": 7.37, "RPBE": 6.73, "rev-vdW-DF2": 7.73}, "methods_on_the_sign": "they agree", "bonds_cut": {"Al–Ru": 6}, "atoms_tried": 1, "largest_move_of_the_rest_Å": 0.07, "doubts": ["Some of these results are doubtful; see the notes after them."], "notes_on_the_results": {"doubts": ["It's magnetic in r²SCAN+rVV10 (4.3 μB over all atoms) but hardly or not at all in RPBE, so that may be r²SCAN's known excess of magnetism."]}}]}, "the_modified_layer": {"about": "All in r²SCAN+rVV10, as means over each group. For the surface's own atoms, two numbers are the values before and after the modification. Bonds are judged by distance. A back bond joins two of the starting surface's atoms, other than H and terminal groups, and counts as broken once it's 25% longer or another atom has gone into it. ICOHP (more negative for a stronger covalent bond, and not a bond energy) and the bond order ICOBI come from our DFT code's own, still provisional projection, and compare only between bonds of the same elements. Bader's charges are left out where their basins are in doubt. Löwdin's depend on the projection, and show only trends.", "added_atoms": [{"atoms": "8 H, bonded to 1 Al and 2 Ru", "height_over_those_Å": 0.99, "Bader_charge_e": -0.42, "Löwdin_charge_e": -0.08, "H–Ru": {"length_Å": 1.826, "ICOHP_eV": -1.77, "ICOBI": 0.25}, "H–Al": {"length_Å": 1.976, "ICOHP_eV": -2.1, "ICOBI": 0.27}}], "lowest_and_highest_added_atom_over_the_starting_top_Å": [1.03, 1.03], "mean_distance_to_the_nearest_like_added_atom_Å": {"H": 2.98}, "the_surface's_atoms": [{"atoms": "4 Al, bonded to 2 H of the added atoms", "rise_Å": -0.04, "Bader_charge_e": [1.72, 2.09], "change_of_Löwdin_charge_e": 0.15, "back_bonds_an_atom": {"before": 6.0, "kept": 6.0}, "kept_back_bonds": {"to": "Ru", "length_Å": [2.574, 2.573], "ICOHP_eV": [-1.89, -1.66], "ICOBI": [0.346, 0.281]}}, {"atoms": "8 Ru, bonded to 2 H of the added atoms", "rise_Å": 0.08, "Bader_charge_e": [-1.83, -1.51], "change_of_Löwdin_charge_e": 0.03, "size_of_the_Hirshfeld_moment_μB": [0.3, 0.01], "back_bonds_an_atom": {"before": 6.0, "kept": 6.0}, "kept_back_bonds": {"to": "Al", "length_Å": [2.577, 2.599], "ICOHP_eV": [-1.94, -1.77], "ICOBI": [0.367, 0.313]}}], "broken_back_bonds_in_the_cell": 0, "the_cell's_net_and_summed_absolute_moments_μB": {"before": [0.01, 6.2], "after": [2.84, 3.2], "note": "3.1 of that last sum lies on the held atoms at the slab's back, and not in the modified layer."}}, "levels_eV": {"work_function_before_and_after": {"r²SCAN+rVV10": [4.83, 4.92], "RPBE": [4.58, 4.71], "rev-vdW-DF2": [4.93, 5.05]}, "its_change": {"r²SCAN+rVV10": 0.09, "RPBE": 0.13, "rev-vdW-DF2": 0.12}}, "other_structures": {"others_that_r²SCAN+rVV10_relaxed_to_within_0.01_to_0.2_eV_a_cell": 0, "some_with_other_sites_or_bonds (which needn't be the next lowest)": [{"r²SCAN+rVV10_energy_above_this_one_eV_a_cell": 1.26, "added_atoms": "6 H bonded to 1 Al and 2 Ru; 1 H bonded to 2 Ru; 1 H bonded to 2 Ru, with at least one of those over 0.6 Å above it. Broken bonds of the surface's own: 0."}]}, "structure": {"about": "Relaxed in r²SCAN+rVV10, in Cartesian Å, and without its 32 deepest atoms.", "cell": [[11.907, 0.0, 0.0], [-5.954, 8.42, 0.0], [0.0, 0.0, 26.0]], "added": ["H 1.49 3.76 9.32", "H -1.49 3.76 9.32", "H 7.44 3.76 9.32", "H 4.47 3.76 9.32", "H 1.49 0.46 9.32", "H 10.42 0.45 9.32", "H 4.47 0.45 9.32", "H 7.44 0.45 9.32"], "others": ["Ru 0.00 8.40 8.38", "Ru 2.98 8.40 8.38", "Ru 5.95 8.40 8.38", "Ru -2.98 8.40 8.38", "Ru 2.98 4.23 8.38", "Ru 5.95 4.23 8.38", "Ru -2.98 4.23 8.38", "Ru 0.00 4.23 8.38", "Al 7.44 2.11 8.24", "Al -1.49 2.11 8.24", "Al 1.49 2.11 8.24", "Al 4.47 2.11 8.24", "Al 4.47 6.31 8.22", "Al -4.46 6.31 8.22", "Al -1.49 6.31 8.22", "Al 1.49 6.31 8.22", "Al 7.44 0.00 6.20", "Al 10.42 0.00 6.20", "Al 1.49 0.00 6.20", "Al 4.47 0.00 6.20", "Al 4.47 4.21 6.20", "Al 7.44 4.21 6.20", "Al -1.49 4.21 6.20", "Al 1.49 4.21 6.20", "Ru 2.98 2.10 6.19", "Ru 5.95 2.11 6.19", "Ru 8.93 2.10 6.19", "Ru 0.00 2.10 6.19", "Ru 0.00 6.31 6.17", "Ru 2.98 6.31 6.17", "Ru 5.95 6.31 6.17", "Ru -2.98 6.31 6.17"]}, "notes_on_the_results": {"doubts": ["It's magnetic in r²SCAN+rVV10 (3.2 μB over all atoms) but hardly or not at all in RPBE, so that may be r²SCAN's known excess of magnetism.", "Of the starting surface: It's magnetic in r²SCAN+rVV10 (6.2 μB over all atoms) but hardly or not at all in RPBE, so that may be r²SCAN's known excess of magnetism."]}, "run_times": ["r²SCAN+rVV10 relaxation of the starting surface in our DFT code, with other functionals' single points (64 atoms): 1,956 s on 16 vCPUs (AMD EPYC).", "r²SCAN+rVV10 relaxations of a gas in our DFT code, with other functionals' single points, 4 runs (1 to 4 atoms): 29 to 407 s each on 8 vCPUs (AMD EPYC).", "relaxations with the treatment undone, on the learned potential PET-MAD-S (1.6): 14 s on 32 vCPUs (Intel Xeon).", "r²SCAN+rVV10 relaxations of the surfaces that products leave behind, in our DFT code, with other functionals' single points, 2 runs (63 to 68 atoms): 566 to 3,040 s each on 32 vCPUs (AMD EPYC, Intel Xeon).", "basin hopping on the learned potentials PET-MAD-XS and PET-MAD-S (1.6), 2 runs (72 atoms): 767 to 1,116 s each on 16 vCPUs (AMD EPYC, Intel Xeon).", "r²SCAN+rVV10 relaxations of a coverage's candidates in our DFT code, with other functionals' single points (72 atoms): 8,732 s on 32 vCPUs (AMD EPYC 9755).", "relaxations with a learned potential, and not DFT (72 atoms): 1 s on one shared H100."]}